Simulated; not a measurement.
{"formula": "SiC", "space_group": "P6_3mc", "property": "lattice thermal conductivity", "of": {"temperature_K": 300}, "method": {"name": "the phonons' Boltzmann equation with three-phonon, four-phonon and isotope scattering, and wave-like tunnelling between branches, on forces from r²SCAN", "program": "The DFT code, phono3py 4.13 and FourPhonon 1.3, with our own scripts for the force constants", "known_error": "In our test of r²SCAN near 300 K on 44 crystals that are bonded in three dimensions, it lay typically 13% above single crystals' measured values and 50% above polycrystals', and one in ten was off by a factor of 2."}, "notes": ["The conductivity is a mean over directions, for the perfect lattice as it is at 0 K, whether or not that survives to this temperature.", "The force constants were fitted to the forces in 90 randomly displaced supercells, with Born charges found by perturbation theory with r²SCAN.", "The strongest bonds set the cubic forces' share, which says little of a loosely held atom.", "The carriers' medians are weighted by the heat that each mode carries, and that of the free path needn't be the product of the other two. These medians follow whichever modes still carry the heat, so more scattering can raise them.", "Branches are counted from the lowest at each wavevector.", "The phonons' mesh has 675 wavevectors, and a listed mode's share of the heat is that of all its equivalent wavevectors together. The modes nearest Γ also stand for the longer waves that the mesh misses, so their shares, and those of the lowest frequencies, depend on the mesh.", "The grains' walls are taken to scatter every phonon.", "Wavevectors q are in the reciprocal axes of the conventional cell.", "The remaining notes are on the crystal's structure and ground state.", "The gap in r²SCAN is typically 20 to 30% too narrow, by our tests."], "caution": "The crystal's structure or ground state is in some doubt; see the notes after the results.", "structure": {"cell": {"a": 3.079, "c": 15.106}, "sites": [["Si", "2a", 0, 0, 0], ["Si", "2b", "1/3", "2/3", 0.1668], ["Si", "2b", "1/3", "2/3", 0.8333], ["C", "2a", 0, 0, 0.3746], ["C", "2b", "1/3", "2/3", 0.0418], ["C", "2b", "1/3", "2/3", 0.7083]], "relaxed_in": "r²SCAN", "starting_structure": "a measured one from the Crystallography Open Database"}, "values": {"conductivity_W_per_m_K": 370, "conductivity_by_axis_W_per_m_K": {"a": 420, "b": 420, "c": 270}, "isotopically_pure_conductivity_W_per_m_K": 420, "conductivity_in_100_nm_grains_W_per_m_K": 86, "lattice_thermal_diffusivity_mm2_per_s": 170, "isochoric_heat_capacity_MJ_per_m3_K": 2.14, "heat_carriers": {"median_free_path_nm": 640, "median_speed_km_per_s": 7.1, "median_lifetime_ps": 87, "percent_of_heat_capacity_that_carries_half_the_heat": 1.8}, "frequency_below_which_heat_is_carried_cm-1": {"50%": 172, "90%": 362}, "percent_of_heat_by_frequency_cm-1": {"0 to 100": 20, "100 to 150": 24, "150 to 200": 13, "200 to 250": 11, "250 to 300": 12, "300 to 350": 9, "350 to 400": 5, "400 to 450": 3, "over 450": 4}, "percent_of_heat_by_branch": {"1": 21, "2": 20, "3": 13, "4": 12, "5": 8, "6": 3, "7 to 36": 23}, "modes_that_carry_the_most_heat": [{"branch": 4, "at": "q = (1/15, 0, 1/3)", "equivalent_wavevectors": 12, "frequency_cm-1": 134, "speed_km_per_s": 12, "lifetime_ps": 220, "percent_of_heat": 7.3}, {"branch": 2, "at": "q = (1/15, 0, 0)", "equivalent_wavevectors": 6, "frequency_cm-1": 65, "speed_km_per_s": 7.6, "lifetime_ps": 710, "percent_of_heat": 6.0}, {"branch": 1, "at": "q = (1/15, 0, 0)", "equivalent_wavevectors": 6, "frequency_cm-1": 61, "speed_km_per_s": 7.2, "lifetime_ps": 640, "percent_of_heat": 5.1}, {"branch": 3, "at": "q = (1/15, 0, 0)", "equivalent_wavevectors": 6, "frequency_cm-1": 106, "speed_km_per_s": 12, "lifetime_ps": 170, "percent_of_heat": 3.9}, {"branch": 1, "at": "q = (1/15, 0, 1/3)", "equivalent_wavevectors": 12, "frequency_cm-1": 84, "speed_km_per_s": 7.4, "lifetime_ps": 170, "percent_of_heat": 2.4}, {"branch": 5, "at": "q = (1/15, 1/15, 1/3)", "equivalent_wavevectors": 12, "frequency_cm-1": 193, "speed_km_per_s": 10, "lifetime_ps": 99, "percent_of_heat": 2.1}, {"branch": 1, "at": "q = (0, 0, 1/3)", "equivalent_wavevectors": 2, "frequency_cm-1": 53, "speed_km_per_s": 7.1, "lifetime_ps": 770, "percent_of_heat": 2.0}, {"branch": 2, "at": "q = (0, 0, 1/3)", "equivalent_wavevectors": 2, "frequency_cm-1": 53, "speed_km_per_s": 7.1, "lifetime_ps": 770, "percent_of_heat": 2.0}], "heat_capacity_weighted_anharmonic_linewidth_percent_of_frequency": 0.13, "cubic_forces_at_classical_thermal_displacements_percent_of_harmonic": 10, "four_phonon_percent_of_heat_carrying_phonons_scattering": 1, "tunnelling_percent_of_conductivity": 0}, "measured": ["The measured thermal conductivity of the lattice is 320 W/(m K), along c, at 300 K, by time-domain thermoreflectance, on a single crystal (Zheng et al., Physical Review Materials, 2019).", "The measured thermal conductivity of the lattice is 390 W/(m K), in the basal plane, at 300 K, by time-domain thermoreflectance, on a single crystal (Zheng et al., Physical Review Materials, 2019).", "Defects scatter too, so a real sample's value tends to lie below a perfect crystal's.", "Measured: thermal conductivity 5 W/(cm K) (6H, 300 K).", "Measured: thermal conductivity 4.9 W/(cm K), or 490 W/(m K) (6H, single crystal, in the basal plane, 300 K, n-type, N impurity 1e17 per cm3, longitudinal heat flow).", "Measured: thermal conductivity 273 W/(m K) (6H, single crystal, along c, 300 K, semi-insulating).", "Measured: thermal conductivity 4.9 W/(cm K) (6H, single crystal, in the basal plane, 300 K, n-type, N impurity 1e17 per cm3, longitudinal heat flow).", "Measured: thermal conductivity 4.9 W/(cm K) (6H, 300 K).", "Measured: thermal conductivity 4.9 W/(cm K) (6H, in the basal plane, 298 K)."], "ground_state": {"method": "r²SCAN", "program": "dft", "energy_above_hull_meV_per_atom": 0, "magnetic_order": "none"}, "notes_on_the_results": {"notes": ["The conductivity would be 1% higher without four-phonon scattering, and 4% lower in the relaxation-time approximation.", "Our own correction for the longest sound waves, which phono3py's mesh samples poorly, gives 13% of the conductivity.", "A separate calculation of its harmonic spectrum, by frozen waves, found no imaginary mode at its own wavevectors.", "The remaining notes are on the crystal's structure and ground state.", "One structure of this formula that might lie lower, SiC (a second form in space group R3m, with 98 atoms in its primitive cell), went uncalculated, so the energy above the hull may be too low."]}, "run_times": {"this_property": ["Drawing of randomly displaced supercells: 2 s on 4 vCPUs (AMD EPYC).", "r²SCAN single point, 84 runs: from 5 s (48 atoms, 18 k-points) to 31 s (60 atoms, 12 k-points) on 16 vCPUs, summing to 18 min.", "r²SCAN single point, 10 runs (36 atoms, 18 k-points): 13 to 22 s each on 4 vCPUs, summing to 2.7 min.", "r²SCAN DFPT permittivity and Born charges with their ground state (12 atoms, 128 k-points, 128-point k-mesh for the field's response in a reduced basis): 27 s on 16 vCPUs (Intel Xeon).", "phono3py and FourPhonon, phonon Boltzmann transport with three-phonon scattering and randomly sampled four-phonon processes, after a fit of force constants to given forces (12 atoms, 675 three-phonon q-points): 2.3 min on 16 vCPUs (Intel Xeon).", "Together these used 5.6 vCPU-hours."]}}